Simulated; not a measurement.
{"formula": "SbF3", "space_group": "Ama2", "property": "relaxed structure and ground state", "method": {"name": "PBEsol", "program": "VASP 6.6.1", "in_general": "The crystal is relaxed with density functional theory in VASP, a plane-wave PAW code, using PBEsol, a GGA functional, with spin. DFT starts from a learned potential's guess (PET-MAD or PET-OMat) where that lies near the starting structure, and from the starting structure too where the guess goes far. A few collinear magnetic orders are tried wherever a moment survives, and the relaxation keeps the starting symmetry unless such an order lowers it. All this is at 0 K, for perfectly ordered crystals, without zero-point energy, spin–orbit coupling, a Hubbard U or long-range dispersion forces. VASP gives the energies, forces and stresses, and our own optimiser moves the atoms and the cell, with the stress corrected for the finite cutoff."}, "structure": {"cell": {"a": 7.03, "b": 7.432, "c": 4.981}, "sites": [["Sb", "4b", 0.25, 0.2113, 0], ["F", "4b", 0.25, 0.4569, 0.153], ["F", "8c", 0.0628, 0.3022, 0.7318]], "relaxed_in": "PBEsol", "starting_structure": "a measured one from the Crystallography Open Database", "before_relaxation": {"space_group": "Ama2", "cell": {"a": 7.26, "b": 7.46, "c": 4.95}, "sites": [["Sb", "4b", 0.25, 0.2138, 0], ["F", "4b", 0.25, 0.4474, 0.153], ["F", "8c", 0.0685, 0.294, 0.7398]]}}, "values": {"volume_Å3_per_atom": 16.26, "density_g_per_cm3": 4.56, "formation_energy_eV_per_atom": -2.306, "band_gap_eV": 4.4, "least_direct_gap_eV": 4.69, "magnetic_order": "none"}, "measured": ["Measured at an unlisted temperature: a = 7.260 Å, b = 7.460 Å and c = 4.950 Å (Journal of the Chemical Society A: Inorganic, Physical, Theoretical, page 2751, 1970; COD 1527327). The relaxed volume is 2.9% smaller. In the measured cell, the relaxed fractional coordinates put every atom within 0.08 Å of its measured place. One Sb atom's 3 nearest F in the measured crystal lie at a mean of 1.92 Å, and in the relaxed one the same atoms lie at a mean of 1.99 Å. Either the calculation or the measurement may be at fault, since published coordinates are often much less sure than the cell."], "notes_on_the_results": {"notes": ["Relaxed SbF₃: space group Ama2, 8 atoms in the primitive cell, 16.26 Å³ per atom, 4.56 g/cm³", "Neighbours: Sb has 6 F (3 at 1.98 to 1.99 and 3 at 2.49 to 2.56 Å) [SbF₃ trigonal pyramid]. F1 has 2 Sb at 1.98 and 2.56 Å (160° apart). F2 has 2 Sb at 1.99 and 2.49 Å (152° apart).", "The strongest bonds, judged by their lengths, form layers, and the shortest contact between those is Sb–F at 2.56 Å.", "Formation energy: −2.306 eV per atom, from rhombohedral Sb (space group R-3m) and F₂ molecules.", "Magnetism: no moments survive from a start with parallel spins.", "Band gap (PBEsol): 4.40 eV, indirect, from the zone-boundary point k = (0, 1, 0) to Γ. The least direct gap is 4.69 eV, at a point near k = (0.19, 0.81, 0). Here k is in the reciprocal axes of the conventional cell."]}, "run_times": {"this_calculation": ["VASP, PBEsol single point (8 atoms, 48 k-points, spin-polarised, light settings): 28 s on 16 vCPUs (Intel Xeon).", "The learned potential PET-OMat, finite-difference Hessian to precondition DFT's relaxation, 2 runs (8 atoms): 10 to 14 s each on 4 vCPUs (AMD EPYC).", "VASP, PBEsol relaxation, 2 runs (8 atoms): 67 s (144 k-points, 3 steps) and 1.7 min (48 k-points, 6 steps) on 16 vCPUs (AMD EPYC).", "VASP, PBEsol single point with band energies (8 atoms, 96 k-points, bands at 96 k-points): 41 s on 16 vCPUs (AMD EPYC).", "Together these used 65 vCPU-minutes."]}}